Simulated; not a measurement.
{"material": "HfNi₂Si₂ on ZnS(110)", "family": "metallic compounds on III–V and II–VI semiconductors", "design": {"semiconductor": "ZnS", "face": "(110)", "contact": "HfNi2Si2"}, "name": "HfNi₂Si₂ on ZnS(110)", "semiconductor": "ZnS", "semiconductor_face": "(110)", "contact": "HfNi2Si2", "contact_structure": "relaxed from COD 1539240", "contact_space_group": "I4/mmm", "spin": "none, so any magnetic order is left out", "terminating_element": null, "segregated_element": null, "method": "Periodic cells of alternating semiconductor and contact, each with two interfaces and its own orientation of the contact, which takes the strain. The learned potential PET-MAD chose each cell's endings and arrangement. Our DFT code then relaxed all but the semiconductor's middle in r²SCAN (PAW, 480 eV). A barrier joins r²SCAN's Fermi level to the bulk's HSE06 band edges through the electrostatic potential in that middle, with spin–orbit coupling in the valence edge. It and the interface energy are means of the cell's two interfaces. The interface energy is against the bulk semiconductor and the strained contact, whose strain energy is the learned potential's, at the chemical potentials given, which are in the middle of any range that is left free, and against the pure element for any added atoms. That with no reservoir has each cell at the potentials that favour it least, of those that the two crystals allow. A relaxation has settled once its forces are under 0.12 eV/Å and the next step promises under 0.03 eV, or once they are under 0.35 eV/Å and two steps have gained under 0.03 eV.", "check_against_measurements": {"summary": "This method failed its comparison with measurements on such contacts. Against 47 published barriers of cleanly laid contacts on III–V crystals, nearly all pure metals and two on an antimony-covered face, it was 0.30 eV off (root mean square), and 0.19 eV too low on average. The difference between two contacts on one crystal was 0.22 eV off, which is worse than the 0.17 eV of predicting none, though the difference between two semiconductors under one metal did beat that. These compounds, the ordered alloys and interface energies are unchecked. So these values are this method's, and aren't known to be a real contact's.", "properties": {}}, "notes": ["every interface is clean and at 0 K; the search lets the outer 3 to 4 Å of each crystal mix, which for a reactive metal can take up most or all of the contact, as that may be only 11 Å thick", "the search is short and can miss the lowest arrangement, and the barriers have no image lowering or band bending", "the k-mesh is shifted to leave out the zone's centre, so states at a band's very edge aren't sampled; a negative barrier means that the Fermi level lies in the band, and its size is rough", "VASP supplied the band edges' small steps from the k-mesh to the true extrema, and the spin–orbit shift", "the comparison with measurements above has no II–VI crystal; in a separate one, electron barriers on ZnS, ZnTe and CdTe were nearly 0.4 eV too low"], "caution": "Some of these results are doubtful; see the notes after them.", "electron_barrier_eV": 1.49, "hole_barrier_eV": 1.87, "hse06_band_gap_eV": 3.36, "interface_energy_J_per_m2": 0.89, "interface_energy_with_no_reservoir_J_per_m2": 2.81, "values_are": "means over the cells", "cells_without_a_result": 0, "barrier_standard_error_eV": 0.08, "barrier_standard_error_is": "from the 0.14 eV by which such a contact's cells usually scatter", "chemical_potentials_against_the_elements_eV": {"Zn": -0.98, "S": -0.98, "Hf": -1.29, "Ni": -0.65, "Si": -0.65}, "cells": [{"contact_face": "(001)", "contact_strains_percent": [2.3, -3.5], "area_angstrom2": 82.1, "formula": "Hf25Ni36S54Si36Zn49", "electron_barrier_eV": 1.39, "hole_barrier_eV": 1.97, "interface_energy_J_per_m2": 0.88, "rough_electron_barriers_at_the_semiconductors_upper_and_lower_faces_from_the_field_in_its_middle_eV": [1.49, 1.28], "k_mesh": [4, 4, 1], "largest_force_eV_per_angstrom": 0.088, "relaxation_settled": true, "thickest_mixed_layer_angstrom": 1.1, "contact_atoms": 97, "contact_atoms_over_3.6_angstrom_from_the_semiconductors": 74, "structure_from_the_learned_potential": {"lattice_angstrom": [[7.62, 0.0, 0.0], [0.0, 10.776, 0.0], [1.903, -0.092, 41.356]], "species": ["Ni", "Ni", "Ni", "Ni", "Ni", "Ni", "Ni", "Ni", "Ni", "Ni", "Ni", "Ni", "Si", "Si", "Si", "Si", "Si", "Si", "Hf", "Hf", "Hf", "Hf", "Hf", "Hf", "S", "Zn", "S", "S", "Hf", "Zn", "S", "S", "S", "S", "S", "Zn", "Zn", "S", "Zn", "Zn", "Zn", "Zn", "Zn", "Zn", "S", "S", "S", "S", "S", "S", "S", "S", "Zn", "Zn", "Zn", "Zn", "S", "S", "S", "S", "Zn", "Zn", "Zn", "Zn", "S", "S", "S", "S", "Zn", "Zn", "Zn", "Zn", "S", "S", "S", "S", "Zn", "Zn", "Zn", "Zn", "S", "S", "S", "S", "Zn", "Zn", "Zn", "Zn", "S", "S", "S", "S", "Zn", "Zn", "Zn", "Zn", "S", "S", "S", "S", "Zn", "Zn", "Zn", "Zn", "S", "S", "S", "S", "Zn", "Zn", "Zn", "Zn", "Zn", "Zn", "Zn", "Zn", "S", "S", "S", "S", "Zn", "S", "S", "S", "S", "Zn", "Zn", "S", "Hf", "Hf", "Hf", "Hf", "Hf", "Hf", "Si", "Si", "Si", "Si", "Si", "Si", "Ni", "Ni", "Ni", "Ni", "Ni", "Ni", "Ni", "Ni", "Ni", "Ni", "Ni", "Ni", "Si", "Si", "Si", "Si", "Si", "Si", "Hf", "Hf", "Hf", "Hf", "Hf", "Hf", "Si", "Si", "Si", "Si", "Si", "Si", "Ni", "Ni", "Ni", "Ni", "Ni", "Ni", "Ni", "Ni", "Ni", "Ni", "Ni", "Ni", "Si", "Si", "Si", "Si", "Si", "Si", "Hf", "Hf", "Hf", "Hf", "Hf", "Hf", "Si", "Si", "Si", "Si", "Si", "Si"], "cartesian_positions_angstrom": [[1.907, 8.043, -16.028], [1.905, 4.24, -15.886], [1.908, 0.874, -15.883], [5.718, 7.956, -15.878], [5.718, 0.826, -15.88], [7.605, 9.796, -15.894], [3.835, 9.796, -15.893], [7.525, 6.189, -15.829], [3.914, 6.19, -15.83], [5.716, 4.38, -15.769], [3.839, 2.582, -15.684], [7.599, 2.58, -15.684], [1.91, 6.194, -14.875], [1.908, 9.793, -14.607], [5.72, 9.762, -14.569], [5.719, 2.549, -14.33], [1.909, 2.53, -14.235], [5.72, 6.26, -14.218], [3.739, 4.464, -13.696], [0.076, 4.46, -13.696], [3.722, 8.057, -13.713], [0.096, 8.057, -13.712], [0.007, 0.621, -13.609], [3.812, 0.621, -13.61], [1.915, 6.438, -12.656], [5.72, 2.396, -11.794], [3.792, 9.632, -11.642], [0.025, 9.628, -11.641], [1.91, 2.546, -11.582], [5.718, 8.247, -11.487], [3.878, 3.981, -11.222], [7.564, 3.983, -11.219], [5.717, 6.817, -9.609], [5.717, 1.314, -9.628], [1.907, 6.858, -9.569], [3.857, 10.69, -9.527], [7.575, 10.689, -9.527], [1.907, 1.253, -9.467], [3.748, 5.556, -9.398], [0.067, 5.557, -9.394], [5.716, 2.669, -7.688], [1.905, 8.043, -7.631], [5.715, 8.081, -7.632], [1.906, 2.744, -7.58], [3.83, 4.049, -7.623], [7.602, 4.049, -7.621], [3.811, 9.417, -7.618], [7.62, 9.416, -7.619], [5.715, 6.736, -5.73], [5.715, 1.36, -5.746], [1.906, 6.729, -5.703], [1.905, 1.35, -5.722], [-0.007, 0.005, -5.713], [0.0, 5.387, -5.699], [3.818, 0.005, -5.712], [3.812, 5.386, -5.7], [0.0, 9.429, -3.81], [0.0, 4.041, -3.81], [3.81, 9.429, -3.81], [3.81, 4.041, -3.81], [1.905, 2.694, -3.81], [1.905, 8.082, -3.81], [5.715, 2.694, -3.81], [5.715, 8.082, -3.81], [1.905, 1.347, -1.905], [1.905, 6.735, -1.905], [5.715, 1.347, -1.905], [5.715, 6.735, -1.905], [3.81, 5.388, -1.905], [3.81, 0.0, -1.905], [7.62, 5.388, -1.905], [7.62, 0.0, -1.905], [3.81, 4.041, 0.0], [3.81, 9.429, 0.0], [0.0, 4.041, 0.0], [0.0, 9.429, 0.0], [5.715, 8.082, 0.0], [5.715, 2.694, 0.0], [1.905, 8.082, 0.0], [1.905, 2.694, 0.0], [5.715, 6.735, 1.905], [5.715, 1.347, 1.905], [1.905, 6.735, 1.905], [1.905, 1.347, 1.905], [0.0, 0.0, 1.905], [0.0, 5.388, 1.905], [3.81, 0.0, 1.905], [3.81, 5.388, 1.905], [0.0, 9.429, 3.81], [0.0, 4.041, 3.81], [3.81, 9.429, 3.81], [3.81, 4.041, 3.81], [1.905, 2.694, 3.81], [1.905, 8.082, 3.81], [5.715, 2.694, 3.81], [5.715, 8.082, 3.81], [1.905, 1.324, 5.68], [1.905, 6.743, 5.744], [5.715, 1.353, 5.728], [5.715, 6.75, 5.741], [3.814, 5.398, 5.711], [3.824, -0.009, 5.706], [-0.004, 5.398, 5.711], [-0.014, -0.009, 5.707], [3.803, 9.421, 7.616], [0.006, 9.421, 7.616], [7.604, 4.035, 7.617], [3.825, 4.036, 7.617], [1.904, 2.721, 7.516], [5.715, 8.085, 7.663], [1.904, 8.063, 7.681], [5.714, 2.625, 7.7], [7.525, 10.894, 9.413], [3.905, 10.892, 9.414], [7.592, 5.375, 9.488], [3.837, 5.374, 9.489], [1.906, 1.388, 9.42], [5.715, 6.711, 9.604], [1.905, 6.683, 9.618], [5.715, 1.454, 9.669], [1.907, 3.071, 10.969], [3.829, 9.299, 11.215], [7.605, 9.3, 11.216], [7.593, 4.162, 11.58], [3.84, 4.162, 11.581], [1.905, 7.928, 11.647], [5.715, 7.921, 11.661], [1.909, 0.979, 12.611], [7.611, 5.892, 13.588], [3.818, 5.892, 13.589], [3.754, 9.793, 13.636], [0.059, 9.79, 13.637], [0.036, 2.58, 13.689], [3.775, 2.578, 13.69], [1.907, 7.82, 14.22], [5.718, 0.757, 14.272], [5.716, 7.84, 14.229], [5.717, 4.282, 14.517], [1.907, 4.287, 14.542], [1.908, 0.741, 14.836], [3.831, 7.875, 15.582], [7.603, 7.874, 15.581], [5.717, 9.657, 15.718], [3.897, 0.706, 15.809], [7.539, 0.707, 15.81], [3.834, 4.321, 15.85], [7.602, 4.321, 15.85], [5.716, 6.134, 15.812], [1.907, 6.146, 15.82], [1.907, 9.557, 15.823], [5.717, 2.486, 15.861], [1.908, 2.574, 15.985], [-0.017, 9.627, 17.04], [0.002, 6.165, 17.075], [-0.02, 2.503, 17.136], [3.832, 9.627, 17.042], [3.812, 6.165, 17.075], [3.834, 2.501, 17.137], [5.717, 0.69, 18.219], [5.716, 7.893, 18.215], [5.716, 4.324, 18.238], [1.906, 0.69, 18.235], [1.907, 7.898, 18.224], [1.907, 4.324, 18.246], [7.618, 9.679, 19.347], [7.618, 6.104, 19.372], [7.617, 2.507, 19.412], [3.814, 9.678, 19.35], [3.814, 6.105, 19.374], [3.815, 2.507, 19.414], [5.716, 9.693, 20.585], [5.716, 6.09, 20.603], [5.716, 2.514, 20.619], [1.907, 9.694, 20.584], [1.907, 6.089, 20.601], [1.906, 2.514, 20.613], [0.002, 0.694, 20.701], [0.002, 7.897, 20.694], [0.002, 4.313, 20.722], [3.811, 0.695, 20.702], [3.812, 7.897, 20.7], [3.812, 4.314, 20.724], [5.72, 0.712, 21.927], [5.723, 7.894, 21.906], [5.72, 4.302, 21.959], [1.904, 0.713, 21.927], [1.9, 7.893, 21.905], [1.903, 4.301, 21.958], [3.811, 2.513, 23.073], [3.811, 9.701, 23.05], [3.811, 6.086, 23.072], [0.001, 2.505, 23.078], [0.001, 9.708, 23.078], [0.001, 6.08, 23.1], [5.714, 0.762, 24.223], [5.744, 7.883, 24.185], [5.736, 4.258, 24.265], [1.907, 0.762, 24.222], [1.878, 7.882, 24.184], [1.883, 4.257, 24.264]]}, "structure_relaxed_in_r2scan": {"lattice_angstrom": [[7.62, 0.0, 0.0], [0.0, 10.776, 0.0], [1.906, -0.097, 41.365]], "species": ["Ni", "Ni", "Ni", "Ni", "Ni", "Ni", "Ni", "Ni", "Ni", "Ni", "Ni", "Ni", "Si", "Si", "Si", "Si", "Si", "Si", "Hf", "Hf", "Hf", "Hf", "Hf", "Hf", "S", "Zn", "S", "S", "Hf", "Zn", "S", "S", "S", "S", "S", "Zn", "Zn", "S", "Zn", "Zn", "Zn", "Zn", "Zn", "Zn", "S", "S", "S", "S", "S", "S", "S", "S", "Zn", "Zn", "Zn", "Zn", "S", "S", "S", "S", "Zn", "Zn", "Zn", "Zn", "S", "S", "S", "S", "Zn", "Zn", "Zn", "Zn", "S", "S", "S", "S", "Zn", "Zn", "Zn", "Zn", "S", "S", "S", "S", "Zn", "Zn", "Zn", "Zn", "S", "S", "S", "S", "Zn", "Zn", "Zn", "Zn", "S", "S", "S", "S", "Zn", "Zn", "Zn", "Zn", "S", "S", "S", "S", "Zn", "Zn", "Zn", "Zn", "Zn", "Zn", "Zn", "Zn", "S", "S", "S", "S", "Zn", "S", "S", "S", "S", "Zn", "Zn", "S", "Hf", "Hf", "Hf", "Hf", "Hf", "Hf", "Si", "Si", "Si", "Si", "Si", "Si", "Ni", "Ni", "Ni", "Ni", "Ni", "Ni", "Ni", "Ni", "Ni", "Ni", "Ni", "Ni", "Si", "Si", "Si", "Si", "Si", "Si", "Hf", "Hf", "Hf", "Hf", "Hf", "Hf", "Si", "Si", "Si", "Si", "Si", "Si", "Ni", "Ni", "Ni", "Ni", "Ni", "Ni", "Ni", "Ni", "Ni", "Ni", "Ni", "Ni", "Si", "Si", "Si", "Si", "Si", "Si", "Hf", "Hf", "Hf", "Hf", "Hf", "Hf", "Si", "Si", "Si", "Si", "Si", "Si"], "cartesian_positions_angstrom": [[1.907, 8.03, -16.059], [1.906, 4.195, -15.921], [1.907, 0.921, -15.898], [5.717, 7.967, -15.91], [5.718, 0.865, -15.897], [7.595, 9.818, -15.882], [3.839, 9.818, -15.882], [7.515, 6.193, -15.865], [3.922, 6.194, -15.86], [5.717, 4.35, -15.758], [3.851, 2.58, -15.656], [7.584, 2.578, -15.653], [1.908, 6.165, -14.939], [1.907, 9.791, -14.637], [5.717, 9.768, -14.584], [5.717, 2.546, -14.285], [1.907, 2.537, -14.227], [5.718, 6.25, -14.318], [3.707, 4.476, -13.697], [0.108, 4.476, -13.697], [3.7, 8.027, -13.733], [0.115, 8.028, -13.732], [0.009, 0.632, -13.62], [3.807, 0.634, -13.624], [1.904, 6.408, -12.681], [5.713, 2.449, -11.74], [3.809, 9.642, -11.651], [0.006, 9.643, -11.651], [1.907, 2.55, -11.562], [5.717, 8.268, -11.494], [3.879, 3.975, -11.211], [7.552, 3.972, -11.212], [5.716, 6.829, -9.601], [5.714, 1.312, -9.601], [1.905, 6.85, -9.554], [3.86, 10.679, -9.537], [7.569, 10.681, -9.536], [1.905, 1.245, -9.444], [3.754, 5.556, -9.405], [0.058, 5.555, -9.406], [5.715, 2.676, -7.684], [1.905, 8.043, -7.628], [5.715, 8.081, -7.628], [1.905, 2.746, -7.579], [3.828, 4.05, -7.612], [7.602, 4.05, -7.612], [3.81, 9.415, -7.611], [7.619, 9.416, -7.611], [5.715, 6.735, -5.722], [5.715, 1.359, -5.739], [1.905, 6.73, -5.696], [1.905, 1.348, -5.717], [-0.009, 0.006, -5.716], [-0.0, 5.39, -5.702], [3.819, 0.006, -5.716], [3.81, 5.39, -5.703], [0.0, 9.429, -3.81], [0.0, 4.041, -3.81], [3.81, 9.429, -3.81], [3.81, 4.041, -3.81], [1.905, 2.694, -3.81], [1.905, 8.082, -3.81], [5.715, 2.694, -3.81], [5.715, 8.082, -3.81], [1.905, 1.347, -1.905], [1.905, 6.735, -1.905], [5.715, 1.347, -1.905], [5.715, 6.735, -1.905], [3.81, 5.388, -1.905], [3.81, 0.0, -1.905], [7.62, 5.388, -1.905], [7.62, 0.0, -1.905], [3.81, 4.041, 0.0], [3.81, 9.429, 0.0], [0.0, 4.041, 0.0], [0.0, 9.429, 0.0], [5.715, 8.082, 0.0], [5.715, 2.694, 0.0], [1.905, 8.082, 0.0], [1.905, 2.694, 0.0], [5.715, 6.735, 1.905], [5.715, 1.347, 1.905], [1.905, 6.735, 1.905], [1.905, 1.347, 1.905], [0.0, 0.0, 1.905], [0.0, 5.388, 1.905], [3.81, 0.0, 1.905], [3.81, 5.388, 1.905], [0.0, 9.429, 3.81], [0.0, 4.041, 3.81], [3.81, 9.429, 3.81], [3.81, 4.041, 3.81], [1.905, 2.694, 3.81], [1.905, 8.082, 3.81], [5.715, 2.694, 3.81], [5.715, 8.082, 3.81], [1.906, 1.324, 5.675], [1.906, 6.744, 5.742], [5.715, 1.352, 5.724], [5.715, 6.751, 5.736], [3.816, 5.403, 5.713], [3.826, -0.009, 5.712], [-0.005, 5.403, 5.713], [-0.015, -0.008, 5.711], [3.807, 9.422, 7.612], [0.005, 9.423, 7.611], [7.607, 4.035, 7.606], [3.826, 4.035, 7.607], [1.906, 2.725, 7.511], [5.716, 8.084, 7.674], [1.906, 8.07, 7.691], [5.716, 2.629, 7.702], [7.53, 10.901, 9.424], [3.904, 10.901, 9.424], [7.6, 5.367, 9.493], [3.834, 5.368, 9.494], [1.908, 1.405, 9.412], [5.717, 6.699, 9.595], [1.907, 6.683, 9.613], [5.717, 1.461, 9.662], [1.912, 3.091, 10.975], [3.837, 9.314, 11.182], [7.601, 9.313, 11.18], [7.595, 4.158, 11.585], [3.846, 4.158, 11.588], [1.91, 7.968, 11.637], [5.718, 7.949, 11.642], [1.912, 0.96, 12.608], [7.621, 5.889, 13.597], [3.817, 5.89, 13.597], [3.727, 9.8, 13.633], [0.09, 9.798, 13.632], [0.084, 2.552, 13.705], [3.732, 2.55, 13.711], [1.908, 7.814, 14.182], [5.716, 0.765, 14.294], [5.72, 7.837, 14.18], [5.72, 4.282, 14.53], [1.907, 4.3, 14.589], [1.906, 0.698, 14.882], [3.843, 7.875, 15.536], [7.596, 7.877, 15.54], [5.719, 9.64, 15.697], [3.908, 0.7, 15.83], [7.522, 0.704, 15.819], [3.842, 4.34, 15.838], [7.595, 4.338, 15.842], [5.719, 6.16, 15.83], [1.909, 6.189, 15.865], [1.91, 9.503, 15.876], [5.717, 2.494, 15.873], [1.909, 2.554, 16.002], [-0.028, 9.614, 17.022], [-0.001, 6.182, 17.064], [-0.023, 2.508, 17.121], [3.848, 9.605, 17.024], [3.819, 6.183, 17.065], [3.84, 2.513, 17.121], [5.717, 0.696, 18.219], [5.72, 7.9, 18.239], [5.719, 4.318, 18.206], [1.912, 0.698, 18.226], [1.907, 7.905, 18.26], [1.91, 4.319, 18.222], [7.619, 9.685, 19.344], [7.622, 6.103, 19.371], [7.62, 2.509, 19.407], [3.82, 9.679, 19.347], [3.818, 6.107, 19.37], [3.818, 2.512, 19.408], [5.718, 9.694, 20.58], [5.72, 6.091, 20.585], [5.721, 2.515, 20.607], [1.909, 9.695, 20.573], [1.91, 6.091, 20.589], [1.908, 2.514, 20.598], [0.005, 0.695, 20.713], [0.004, 7.899, 20.706], [0.004, 4.314, 20.732], [3.812, 0.694, 20.708], [3.814, 7.898, 20.722], [3.814, 4.317, 20.735], [5.72, 0.712, 21.928], [5.725, 7.895, 21.91], [5.72, 4.306, 21.96], [1.906, 0.713, 21.929], [1.904, 7.898, 21.908], [1.908, 4.302, 21.959], [3.817, 2.515, 23.054], [3.816, 9.71, 23.07], [3.811, 6.082, 23.083], [0.0, 2.514, 23.046], [0.0, 9.7, 23.102], [0.005, 6.09, 23.074], [5.718, 0.771, 24.234], [5.749, 7.898, 24.198], [5.75, 4.244, 24.282], [1.909, 0.772, 24.233], [1.878, 7.902, 24.197], [1.875, 4.239, 24.282]]}}, {"contact_face": "(101)", "contact_strains_percent": [4.4, 2.3], "area_angstrom2": 82.1, "formula": "Hf20Ni32S60Si32Zn55", "electron_barrier_eV": 1.44, "hole_barrier_eV": 1.92, "interface_energy_J_per_m2": 0.72, "rough_electron_barriers_at_the_semiconductors_upper_and_lower_faces_from_the_field_in_its_middle_eV": [1.55, 1.32], "k_mesh": [4, 4, 1], "largest_force_eV_per_angstrom": 0.106, "relaxation_settled": true, "thickest_mixed_layer_angstrom": 0.0, "contact_atoms": 84, "contact_atoms_over_3.6_angstrom_from_the_semiconductors": 57, "structure_from_the_learned_potential": {"lattice_angstrom": [[7.62, 0.0, 0.0], [0.0, 10.776, 0.0], [2.92, 2.733, 42.087]], "species": ["Ni", "Ni", "Ni", "Ni", "Si", "Si", "Si", "Si", "Si", "Si", "Si", "Si", "Ni", "Ni", "Ni", "Ni", "Hf", "Hf", "Hf", "Hf", "Zn", "Zn", "S", "S", "S", "S", "S", "S", "Zn", "Zn", "S", "S", "Zn", "Zn", "S", "S", "Zn", "Zn", "Zn", "Zn", "S", "S", "Zn", "Zn", "Zn", "Zn", "S", "S", "S", "S", "S", "S", "S", "S", "Zn", "Zn", "Zn", "Zn", "S", "S", "S", "S", "Zn", "Zn", "Zn", "Zn", "S", "S", "S", "S", "Zn", "Zn", "Zn", "Zn", "S", "S", "S", "S", "Zn", "Zn", "Zn", "Zn", "S", "S", "S", "S", "Zn", "Zn", "Zn", "Zn", "S", "S", "S", "S", "Zn", "Zn", "Zn", "Zn", "S", "S", "S", "S", "Zn", "Zn", "Zn", "Zn", "S", "S", "S", "Zn", "S", "Zn", "Zn", "Zn", "Zn", "S", "S", "Zn", "S", "S", "Zn", "Zn", "Zn", "Zn", "Zn", "Zn", "S", "S", "S", "S", "S", "Zn", "S", "S", "S", "Hf", "Hf", "Hf", "Hf", "Ni", "Ni", "Ni", "Ni", "Si", "Si", "Si", "Si", "Si", "Si", "Si", "Si", "Ni", "Ni", "Ni", "Ni", "Hf", "Hf", "Hf", "Hf", "Ni", "Ni", "Ni", "Ni", "Si", "Si", "Si", "Si", "Si", "Si", "Si", "Si", "Ni", "Ni", "Ni", "Ni", "Hf", "Hf", "Hf", "Hf", "Ni", "Ni", "Ni", "Ni", "Si", "Si", "Si", "Si", "Si", "Si", "Si", "Si", "Ni", "Ni", "Ni", "Ni", "Hf", "Hf", "Hf", "Hf"], "cartesian_positions_angstrom": [[5.366, 2.01, -16.873], [1.555, 2.01, -16.873], [3.514, 7.285, -16.715], [7.324, 7.285, -16.715], [3.449, 0.749, -16.596], [7.259, 0.748, -16.596], [1.615, 6.085, -16.349], [5.425, 6.085, -16.349], [3.469, 9.318, -15.733], [7.279, 9.318, -15.732], [1.604, 3.839, -15.448], [5.414, 3.839, -15.448], [3.498, 2.645, -15.199], [7.307, 2.644, -15.198], [1.579, 8.208, -14.977], [5.389, 8.208, -14.976], [5.328, 0.462, -14.659], [1.519, 0.461, -14.658], [3.583, 5.572, -14.309], [7.393, 5.572, -14.31], [3.483, 9.263, -13.415], [7.286, 9.268, -13.415], [3.314, 1.475, -13.243], [7.124, 1.473, -13.243], [1.702, 6.874, -13.153], [5.512, 6.873, -13.152], [0.127, 4.297, -11.718], [3.935, 4.293, -11.719], [2.078, 2.916, -11.551], [5.89, 2.918, -11.551], [7.497, 9.243, -11.185], [3.688, 9.243, -11.185], [1.77, 7.934, -11.076], [5.58, 7.934, -11.074], [1.879, 1.472, -9.685], [5.688, 1.473, -9.685], [0.027, 5.285, -9.587], [3.837, 5.284, -9.588], [3.776, 0.14, -9.533], [7.585, 0.14, -9.534], [1.926, 6.579, -9.309], [5.736, 6.578, -9.308], [1.893, 2.667, -7.639], [5.703, 2.668, -7.639], [1.92, 8.12, -7.55], [5.73, 8.12, -7.549], [3.821, 9.49, -7.654], [0.012, 9.491, -7.654], [7.61, 3.988, -7.643], [3.799, 3.988, -7.644], [5.714, 6.727, -5.698], [5.716, 1.342, -5.73], [1.904, 6.727, -5.698], [1.906, 1.342, -5.73], [0.002, 0.005, -5.696], [-0.002, 5.368, -5.728], [3.812, 0.005, -5.696], [3.808, 5.367, -5.729], [0.0, 9.429, -3.81], [0.0, 4.041, -3.81], [3.81, 9.429, -3.81], [3.81, 4.041, -3.81], [1.905, 2.694, -3.81], [1.905, 8.082, -3.81], [5.715, 2.694, -3.81], [5.715, 8.082, -3.81], [1.905, 1.347, -1.905], [1.905, 6.735, -1.905], [5.715, 1.347, -1.905], [5.715, 6.735, -1.905], [3.81, 5.388, -1.905], [3.81, 0.0, -1.905], [7.62, 5.388, -1.905], [7.62, 0.0, -1.905], [3.81, 4.041, 0.0], [3.81, 9.429, 0.0], [0.0, 4.041, 0.0], [0.0, 9.429, 0.0], [5.715, 8.082, 0.0], [5.715, 2.694, 0.0], [1.905, 8.082, 0.0], [1.905, 2.694, 0.0], [5.715, 6.735, 1.905], [5.715, 1.347, 1.905], [1.905, 6.735, 1.905], [1.905, 1.347, 1.905], [0.0, 0.0, 1.905], [0.0, 5.388, 1.905], [3.81, 0.0, 1.905], [3.81, 5.388, 1.905], [0.0, 9.429, 3.81], [0.0, 4.041, 3.81], [3.81, 9.429, 3.81], [3.81, 4.041, 3.81], [1.905, 2.694, 3.81], [1.905, 8.082, 3.81], [5.715, 2.694, 3.81], [5.715, 8.082, 3.81], [1.901, 1.329, 5.707], [1.911, 6.732, 5.706], [5.711, 1.337, 5.715], [5.717, 6.726, 5.701], [3.814, 5.373, 5.721], [3.808, -0.008, 5.724], [0.007, 5.382, 5.704], [-0.008, -0.011, 5.725], [0.021, 4.0, 7.601], [3.826, 4.016, 7.642], [7.594, 9.453, 7.677], [1.893, 8.128, 7.558], [3.802, 9.466, 7.684], [5.687, 8.105, 7.562], [1.938, 2.652, 7.608], [5.727, 2.656, 7.622], [7.564, 5.45, 9.407], [1.87, 6.744, 9.424], [5.645, 6.713, 9.429], [3.716, 5.357, 9.56], [1.959, 1.29, 9.528], [5.764, 1.339, 9.579], [0.063, 10.75, 9.655], [3.891, 10.742, 9.68], [5.938, 8.201, 11.128], [2.112, 8.194, 11.172], [1.715, 2.77, 11.238], [5.397, 2.837, 11.279], [7.422, 4.133, 11.33], [3.539, 4.149, 11.534], [0.215, 9.436, 11.605], [4.029, 9.392, 11.647], [2.265, 6.874, 13.166], [0.404, 5.291, 13.228], [6.243, 7.021, 13.196], [0.795, 1.707, 13.227], [4.625, 1.652, 13.246], [0.558, 8.415, 14.333], [4.392, 8.358, 14.348], [2.707, 2.882, 14.445], [6.463, 2.851, 14.513], [0.683, 0.572, 15.161], [6.426, 5.918, 15.143], [4.49, 0.577, 15.193], [2.592, 5.907, 15.185], [2.571, 10.171, 15.402], [6.367, 10.181, 15.423], [4.516, 4.755, 15.463], [0.7, 4.736, 15.609], [2.556, 7.971, 16.374], [6.359, 7.98, 16.382], [0.727, 2.53, 16.473], [4.521, 2.57, 16.484], [4.48, 6.729, 16.719], [0.655, 6.761, 16.735], [2.618, 1.305, 16.781], [6.421, 1.304, 16.792], [0.67, 9.776, 17.644], [2.624, 4.398, 17.67], [4.473, 9.774, 17.652], [6.387, 4.393, 17.672], [6.393, 7.346, 18.521], [0.691, 1.928, 18.595], [2.585, 7.346, 18.516], [4.5, 1.926, 18.603], [0.682, 6.151, 18.932], [2.591, 0.735, 18.983], [4.492, 6.152, 18.932], [6.402, 0.734, 18.989], [0.689, 3.935, 19.705], [2.583, 9.289, 19.724], [4.499, 3.936, 19.717], [6.396, 9.289, 19.726], [0.681, 8.092, 20.154], [2.593, 2.722, 20.16], [4.491, 8.094, 20.152], [6.404, 2.723, 20.16], [0.684, 0.253, 21.051], [2.587, 5.735, 20.987], [4.491, 0.253, 21.05], [6.399, 5.735, 20.987], [6.404, 8.69, 21.9], [0.684, 3.259, 21.858], [2.594, 8.69, 21.899], [4.493, 3.255, 21.864], [0.689, 7.5, 22.328], [2.585, 2.041, 22.313], [4.499, 7.499, 22.327], [6.397, 2.041, 22.313], [0.684, 5.269, 23.024], [2.594, 10.605, 23.142], [4.493, 5.269, 23.024], [6.404, 10.605, 23.141], [0.694, 9.417, 23.57], [2.586, 4.072, 23.384], [4.504, 9.417, 23.57], [6.397, 4.073, 23.383], [0.672, 1.596, 24.338], [2.602, 6.999, 24.404], [4.482, 1.595, 24.337], [6.411, 6.999, 24.404]]}, "structure_relaxed_in_r2scan": {"lattice_angstrom": [[7.62, 0.0, 0.0], [0.0, 10.776, 0.0], [2.92, 2.715, 42.158]], "species": ["Ni", "Ni", "Ni", "Ni", "Si", "Si", "Si", "Si", "Si", "Si", "Si", "Si", "Ni", "Ni", "Ni", "Ni", "Hf", "Hf", "Hf", "Hf", "Zn", "Zn", "S", "S", "S", "S", "S", "S", "Zn", "Zn", "S", "S", "Zn", "Zn", "S", "S", "Zn", "Zn", "Zn", "Zn", "S", "S", "Zn", "Zn", "Zn", "Zn", "S", "S", "S", "S", "S", "S", "S", "S", "Zn", "Zn", "Zn", "Zn", "S", "S", "S", "S", "Zn", "Zn", "Zn", "Zn", "S", "S", "S", "S", "Zn", "Zn", "Zn", "Zn", "S", "S", "S", "S", "Zn", "Zn", "Zn", "Zn", "S", "S", "S", "S", "Zn", "Zn", "Zn", "Zn", "S", "S", "S", "S", "Zn", "Zn", "Zn", "Zn", "S", "S", "S", "S", "Zn", "Zn", "Zn", "Zn", "S", "S", "S", "Zn", "S", "Zn", "Zn", "Zn", "Zn", "S", "S", "Zn", "S", "S", "Zn", "Zn", "Zn", "Zn", "Zn", "Zn", "S", "S", "S", "S", "S", "Zn", "S", "S", "S", "Hf", "Hf", "Hf", "Hf", "Ni", "Ni", "Ni", "Ni", "Si", "Si", "Si", "Si", "Si", "Si", "Si", "Si", "Ni", "Ni", "Ni", "Ni", "Hf", "Hf", "Hf", "Hf", "Ni", "Ni", "Ni", "Ni", "Si", "Si", "Si", "Si", "Si", "Si", "Si", "Si", "Ni", "Ni", "Ni", "Ni", "Hf", "Hf", "Hf", "Hf", "Ni", "Ni", "Ni", "Ni", "Si", "Si", "Si", "Si", "Si", "Si", "Si", "Si", "Ni", "Ni", "Ni", "Ni", "Hf", "Hf", "Hf", "Hf"], "cartesian_positions_angstrom": [[5.358, 2.036, -16.879], [1.548, 2.034, -16.879], [3.51, 7.301, -16.728], [7.319, 7.302, -16.729], [3.445, 0.786, -16.636], [7.254, 0.786, -16.636], [1.607, 6.117, -16.391], [5.418, 6.116, -16.39], [3.47, 9.343, -15.764], [7.279, 9.343, -15.763], [1.594, 3.856, -15.472], [5.403, 3.857, -15.471], [3.481, 2.662, -15.196], [7.291, 2.662, -15.196], [1.579, 8.278, -14.921], [5.388, 8.282, -14.921], [5.328, 0.483, -14.704], [1.517, 0.483, -14.704], [3.561, 5.594, -14.377], [7.373, 5.592, -14.376], [3.471, 9.334, -13.414], [7.286, 9.334, -13.413], [3.321, 1.43, -13.243], [7.132, 1.431, -13.243], [1.683, 6.867, -13.176], [5.494, 6.869, -13.178], [0.159, 4.25, -11.666], [3.97, 4.25, -11.666], [2.105, 2.904, -11.525], [5.915, 2.904, -11.524], [7.486, 9.22, -11.179], [3.677, 9.22, -11.18], [1.761, 7.902, -11.099], [5.571, 7.902, -11.1], [1.885, 1.44, -9.658], [5.695, 1.44, -9.657], [0.034, 5.271, -9.583], [3.844, 5.271, -9.582], [3.78, 0.111, -9.548], [7.59, 0.111, -9.547], [1.931, 6.569, -9.3], [5.741, 6.568, -9.301], [1.897, 2.657, -7.642], [5.707, 2.657, -7.642], [1.926, 8.115, -7.562], [5.735, 8.115, -7.562], [3.828, 9.478, -7.641], [0.018, 9.477, -7.641], [7.613, 3.977, -7.623], [3.803, 3.977, -7.623], [5.715, 6.726, -5.691], [5.719, 1.339, -5.717], [1.905, 6.726, -5.691], [1.909, 1.339, -5.717], [0.005, 0.002, -5.707], [-0.0, 5.369, -5.739], [3.815, 0.002, -5.707], [3.809, 5.369, -5.739], [0.0, 9.429, -3.81], [0.0, 4.041, -3.81], [3.81, 9.429, -3.81], [3.81, 4.041, -3.81], [1.905, 2.694, -3.81], [1.905, 8.082, -3.81], [5.715, 2.694, -3.81], [5.715, 8.082, -3.81], [1.905, 1.347, -1.905], [1.905, 6.735, -1.905], [5.715, 1.347, -1.905], [5.715, 6.735, -1.905], [3.81, 5.388, -1.905], [3.81, 0.0, -1.905], [7.62, 5.388, -1.905], [7.62, 0.0, -1.905], [3.81, 4.041, 0.0], [3.81, 9.429, 0.0], [0.0, 4.041, 0.0], [0.0, 9.429, 0.0], [5.715, 8.082, 0.0], [5.715, 2.694, 0.0], [1.905, 8.082, 0.0], [1.905, 2.694, 0.0], [5.715, 6.735, 1.905], [5.715, 1.347, 1.905], [1.905, 6.735, 1.905], [1.905, 1.347, 1.905], [0.0, 0.0, 1.905], [0.0, 5.388, 1.905], [3.81, 0.0, 1.905], [3.81, 5.388, 1.905], [0.0, 9.429, 3.81], [0.0, 4.041, 3.81], [3.81, 9.429, 3.81], [3.81, 4.041, 3.81], [1.905, 2.694, 3.81], [1.905, 8.082, 3.81], [5.715, 2.694, 3.81], [5.715, 8.082, 3.81], [1.901, 1.338, 5.696], [1.911, 6.741, 5.696], [5.711, 1.347, 5.706], [5.719, 6.735, 5.693], [3.815, 5.387, 5.721], [3.808, 0.004, 5.725], [0.008, 5.392, 5.71], [-0.008, 0.002, 5.726], [0.021, 4.017, 7.587], [3.826, 4.03, 7.608], [7.594, 9.47, 7.648], [1.891, 8.15, 7.555], [3.802, 9.481, 7.656], [5.688, 8.125, 7.56], [1.937, 2.676, 7.602], [5.728, 2.68, 7.62], [7.564, 5.467, 9.409], [1.865, 6.758, 9.396], [5.644, 6.726, 9.402], [3.716, 5.38, 9.527], [1.961, 1.316, 9.499], [5.769, 1.37, 9.553], [0.062, 10.781, 9.635], [3.897, 10.772, 9.661], [5.915, 8.212, 11.12], [2.088, 8.224, 11.148], [1.737, 2.792, 11.232], [5.41, 2.861, 11.289], [7.446, 4.152, 11.317], [3.56, 4.181, 11.47], [0.184, 9.458, 11.525], [4.004, 9.424, 11.558], [2.327, 6.938, 13.161], [0.448, 5.279, 13.243], [6.28, 7.049, 13.194], [0.799, 1.692, 13.215], [4.619, 1.665, 13.236], [0.593, 8.388, 14.404], [4.392, 8.304, 14.394], [2.681, 2.814, 14.492], [6.467, 2.803, 14.534], [0.691, 0.544, 15.168], [6.42, 5.876, 15.116], [4.496, 0.555, 15.195], [2.581, 5.862, 15.162], [2.583, 10.143, 15.426], [6.374, 10.151, 15.44], [4.516, 4.721, 15.472], [0.696, 4.698, 15.606], [2.558, 7.935, 16.411], [6.364, 7.939, 16.412], [0.721, 2.496, 16.506], [4.528, 2.532, 16.517], [4.478, 6.704, 16.705], [0.659, 6.726, 16.73], [2.621, 1.285, 16.777], [6.421, 1.277, 16.781], [0.677, 9.77, 17.635], [2.619, 4.417, 17.664], [4.48, 9.77, 17.639], [6.402, 4.417, 17.671], [6.397, 7.33, 18.546], [0.689, 1.914, 18.629], [2.584, 7.332, 18.549], [4.497, 1.906, 18.634], [0.686, 6.15, 18.94], [2.59, 0.725, 18.986], [4.493, 6.151, 18.931], [6.404, 0.723, 18.987], [0.69, 3.916, 19.725], [2.585, 9.267, 19.738], [4.5, 3.917, 19.728], [6.398, 9.266, 19.736], [0.68, 8.083, 20.2], [2.594, 2.72, 20.176], [4.493, 8.084, 20.194], [6.403, 2.716, 20.174], [0.685, 0.248, 21.063], [2.594, 5.727, 21.02], [4.497, 0.242, 21.07], [6.402, 5.727, 21.018], [6.402, 8.689, 21.923], [0.685, 3.266, 21.88], [2.592, 8.688, 21.924], [4.495, 3.262, 21.881], [0.687, 7.511, 22.376], [2.588, 2.06, 22.327], [4.497, 7.511, 22.374], [6.399, 2.06, 22.327], [0.688, 5.268, 23.083], [2.593, 10.61, 23.186], [4.498, 5.268, 23.083], [6.405, 10.611, 23.188], [0.693, 9.434, 23.597], [2.593, 4.079, 23.406], [4.504, 9.435, 23.595], [6.401, 4.079, 23.405], [0.672, 1.618, 24.365], [2.604, 6.997, 24.479], [4.482, 1.616, 24.368], [6.41, 6.999, 24.478]]}}, {"contact_face": "(001)", "contact_strains_percent": [2.3, -3.5], "area_angstrom2": 82.1, "formula": "Hf24Ni37S57Si36Zn51", "electron_barrier_eV": 1.65, "hole_barrier_eV": 1.71, "interface_energy_J_per_m2": 1.07, "k_mesh": [6, 2, 1], "largest_force_eV_per_angstrom": 0.086, "relaxation_settled": true, "thickest_mixed_layer_angstrom": 0.0, "contact_atoms": 97, "contact_atoms_over_3.6_angstrom_from_the_semiconductors": 72, "structure_from_the_learned_potential": {"lattice_angstrom": [[0.0, 5.388, 0.0], [-15.24, 0.0, 0.0], [7.453, 2.202, 42.585]], "species": ["Ni", "Ni", "Ni", "Ni", "Ni", "Ni", "Ni", "Ni", "Ni", "Ni", "Ni", "Ni", "Si", "Si", "Si", "Si", "Si", "Si", "Hf", "Hf", "Hf", "Hf", "Hf", "Hf", "S", "S", "Zn", "S", "Zn", "S", "S", "S", "S", "S", "S", "Zn", "Zn", "Zn", "Zn", "Zn", "Zn", "Zn", "Zn", "S", "S", "S", "S", "S", "S", "S", "S", "Zn", "Zn", "Zn", "Zn", "S", "S", "S", "S", "Zn", "Zn", "Zn", "Zn", "S", "S", "S", "S", "Zn", "Zn", "Zn", "Zn", "S", "S", "S", "S", "Zn", "Zn", "Zn", "Zn", "S", "S", "S", "S", "Zn", "Zn", "Zn", "Zn", "S", "S", "S", "S", "Zn", "Zn", "Zn", "Zn", "S", "S", "S", "S", "Zn", "Zn", "Zn", "Zn", "S", "S", "S", "S", "Zn", "Zn", "Zn", "Zn", "Zn", "S", "S", "S", "S", "Zn", "Zn", "Zn", "Zn", "Zn", "S", "Zn", "Zn", "S", "S", "S", "S", "S", "S", "S", "Zn", "Ni", "Hf", "Hf", "Hf", "Hf", "Hf", "Hf", "Si", "Si", "Si", "Si", "Si", "Si", "Ni", "Ni", "Ni", "Ni", "Ni", "Ni", "Ni", "Ni", "Ni", "Ni", "Ni", "Ni", "Si", "Si", "Si", "Si", "Si", "Si", "Hf", "Hf", "Hf", "Hf", "Hf", "Hf", "Si", "Si", "Si", "Si", "Si", "Si", "Ni", "Ni", "Ni", "Ni", "Ni", "Ni", "Ni", "Ni", "Ni", "Ni", "Ni", "Ni", "Si", "Si", "Si", "Si", "Si", "Si", "Hf", "Hf", "Hf", "Hf", "Hf", "Hf", "Si", "Si", "Si", "Si", "Si", "Si"], "cartesian_positions_angstrom": [[-1.094, 1.885, -15.806], [-6.196, 1.795, -15.738], [-1.108, 4.585, -15.772], [-8.715, 1.788, -15.73], [-3.674, 1.879, -15.756], [-13.772, 1.846, -15.735], [-13.754, 4.625, -15.732], [-11.255, 1.829, -15.698], [-8.726, 4.501, -15.683], [-3.68, 4.498, -15.695], [-6.177, 4.505, -15.689], [-11.248, 4.521, -15.632], [-2.38, 0.556, -14.577], [-15.065, 3.245, -14.579], [-9.986, 3.062, -14.31], [-7.427, 0.47, -14.282], [-4.939, 3.069, -14.297], [-12.518, 0.587, -14.252], [-7.473, 3.136, -13.601], [-15.073, 0.572, -13.632], [-2.358, 3.312, -13.533], [-12.573, 3.327, -13.491], [-9.996, 0.322, -13.463], [-4.825, 0.355, -13.458], [-2.095, 1.068, -12.43], [-15.013, 3.666, -12.357], [-9.66, 2.637, -11.615], [-11.258, 4.353, -11.541], [-5.524, 2.575, -11.505], [-3.87, 4.194, -11.501], [-7.601, 3.868, -11.27], [-13.37, 1.454, -9.707], [-9.562, 1.364, -9.617], [-5.649, 1.296, -9.56], [-1.889, 1.454, -9.488], [-7.624, 5.466, -9.485], [-11.555, 5.484, -9.475], [-3.644, 5.397, -9.457], [-15.226, 0.357, -9.068], [-13.308, 2.667, -7.725], [-5.718, 2.693, -7.652], [-9.526, 2.712, -7.672], [-1.928, 2.697, -7.58], [-11.431, 4.053, -7.659], [-7.62, 4.056, -7.64], [-3.823, 4.038, -7.601], [-15.222, 4.027, -7.582], [-13.324, 1.369, -5.747], [-9.529, 1.361, -5.753], [-5.726, 1.357, -5.733], [-1.898, 1.338, -5.684], [-11.434, -0.005, -5.725], [-7.627, 0.001, -5.71], [-3.818, 0.008, -5.704], [0.023, 0.008, -5.685], [-11.43, 4.041, -3.81], [-7.62, 4.041, -3.81], [-3.81, 4.041, -3.81], [0.0, 4.041, -3.81], [-9.525, 2.694, -3.81], [-5.715, 2.694, -3.81], [-1.905, 2.694, -3.81], [-13.335, 2.694, -3.81], [-9.525, 1.347, -1.905], [-5.715, 1.347, -1.905], [-1.905, 1.347, -1.905], [-13.335, 1.347, -1.905], [-7.62, 0.0, -1.905], [-3.81, 0.0, -1.905], [0.0, 0.0, -1.905], [-11.43, 0.0, -1.905], [-7.62, 4.041, 0.0], [-3.81, 4.041, 0.0], [0.0, 4.041, 0.0], [-11.43, 4.041, 0.0], [-5.715, 2.694, 0.0], [-1.905, 2.694, 0.0], [-13.335, 2.694, 0.0], [-9.525, 2.694, 0.0], [-5.715, 1.347, 1.905], [-1.905, 1.347, 1.905], [-13.335, 1.347, 1.905], [-9.525, 1.347, 1.905], [-3.81, 0.0, 1.905], [0.0, 0.0, 1.905], [-11.43, 0.0, 1.905], [-7.62, 0.0, 1.905], [-3.81, 4.041, 3.81], [0.0, 4.041, 3.81], [-11.43, 4.041, 3.81], [-7.62, 4.041, 3.81], [-1.905, 2.694, 3.81], [-13.335, 2.694, 3.81], [-9.525, 2.694, 3.81], [-5.715, 2.694, 3.81], [-1.914, 1.337, 5.696], [-13.327, 1.336, 5.695], [-9.516, 1.343, 5.711], [-5.724, 1.343, 5.711], [-0.001, 0.002, 5.703], [-11.42, -0.01, 5.729], [-7.62, -0.02, 5.74], [-3.82, -0.01, 5.728], [0.0, 4.019, 7.591], [-3.826, 4.047, 7.656], [-11.414, 4.047, 7.656], [-7.62, 4.051, 7.687], [-1.928, 2.695, 7.582], [-13.311, 2.694, 7.58], [-5.718, 2.688, 7.609], [-9.521, 2.688, 7.609], [-0.001, 5.402, 9.467], [-1.934, 1.302, 9.454], [-13.306, 1.301, 9.452], [-5.706, 1.352, 9.52], [-9.536, 1.353, 9.522], [-7.621, 5.436, 9.604], [-3.828, 5.333, 9.636], [-11.413, 5.332, 9.636], [-2.018, 2.735, 11.233], [-13.219, 2.734, 11.23], [-15.239, 3.928, 11.281], [-5.705, 2.861, 11.267], [-9.53, 2.864, 11.268], [-3.796, 4.102, 11.622], [-11.443, 4.102, 11.622], [-7.618, 4.146, 11.643], [-5.9, 1.387, 13.135], [-9.338, 1.384, 13.136], [-13.564, 1.369, 13.149], [-1.678, 1.371, 13.155], [-0.002, 5.094, 13.252], [-7.617, 2.867, 13.632], [-7.62, 5.47, 14.648], [-15.236, 2.542, 14.884], [-12.675, 5.357, 15.007], [-5.102, 2.78, 15.016], [-10.13, 2.782, 15.015], [-2.561, 5.35, 15.011], [-15.236, 5.257, 15.811], [-12.674, 2.749, 15.82], [-2.556, 2.745, 15.818], [-10.132, 5.374, 15.831], [-5.1, 5.373, 15.833], [-7.615, 2.831, 15.848], [-13.971, 1.333, 17.091], [-1.264, 1.33, 17.094], [-8.872, 1.386, 17.093], [-6.358, 1.385, 17.097], [-3.811, 1.355, 17.149], [-11.422, 1.356, 17.149], [-1.272, 4.023, 17.216], [-13.962, 4.023, 17.218], [-6.346, 4.078, 17.24], [-8.883, 4.081, 17.238], [-11.421, 4.06, 17.266], [-3.811, 4.056, 17.268], [-12.712, 5.426, 18.455], [-10.14, 2.678, 18.451], [-2.522, 5.423, 18.458], [-15.237, 2.642, 18.452], [-7.616, 5.467, 18.46], [-5.09, 2.676, 18.457], [-15.238, 5.37, 19.607], [-12.697, 2.702, 19.602], [-5.071, 5.398, 19.601], [-2.538, 2.7, 19.606], [-10.16, 5.401, 19.599], [-7.615, 2.729, 19.611], [-12.705, 5.395, 20.75], [-10.157, 2.707, 20.743], [-2.532, 5.392, 20.754], [-15.239, 2.682, 20.751], [-7.613, 5.419, 20.75], [-5.074, 2.704, 20.752], [-13.972, 4.038, 22.02], [-11.433, 1.36, 22.007], [-3.8, 4.045, 22.027], [-1.266, 1.341, 22.034], [-8.887, 4.063, 22.005], [-6.338, 1.362, 22.025], [-13.973, 1.342, 22.031], [-11.433, 4.048, 22.015], [-3.801, 1.354, 22.022], [-1.266, 4.035, 22.027], [-8.886, 1.37, 22.016], [-6.337, 4.067, 22.012], [-15.238, 5.378, 23.305], [-12.699, 2.695, 23.287], [-5.066, 5.403, 23.298], [-2.536, 2.69, 23.303], [-10.161, 5.408, 23.267], [-7.612, 2.723, 23.264], [-2.531, 5.373, 24.457], [-15.242, 2.676, 24.448], [-7.611, 5.42, 24.419], [-5.073, 2.714, 24.434], [-12.704, 5.384, 24.443], [-10.154, 2.719, 24.416], [-15.241, 5.371, 25.603], [-12.7, 2.67, 25.578], [-5.056, 5.418, 25.594], [-2.55, 2.656, 25.602], [-10.175, 5.428, 25.547], [-7.599, 2.731, 25.543]]}, "structure_relaxed_in_r2scan": {"lattice_angstrom": [[0.0, 5.388, 0.0], [-15.24, 0.0, 0.0], [7.457, 2.206, 42.563]], "species": ["Ni", "Ni", "Ni", "Ni", "Ni", "Ni", "Ni", "Ni", "Ni", "Ni", "Ni", "Ni", "Si", "Si", "Si", "Si", "Si", "Si", "Hf", "Hf", "Hf", "Hf", "Hf", "Hf", "S", "S", "Zn", "S", "Zn", "S", "S", "S", "S", "S", "S", "Zn", "Zn", "Zn", "Zn", "Zn", "Zn", "Zn", "Zn", "S", "S", "S", "S", "S", "S", "S", "S", "Zn", "Zn", "Zn", "Zn", "S", "S", "S", "S", "Zn", "Zn", "Zn", "Zn", "S", "S", "S", "S", "Zn", "Zn", "Zn", "Zn", "S", "S", "S", "S", "Zn", "Zn", "Zn", "Zn", "S", "S", "S", "S", "Zn", "Zn", "Zn", "Zn", "S", "S", "S", "S", "Zn", "Zn", "Zn", "Zn", "S", "S", "S", "S", "Zn", "Zn", "Zn", "Zn", "S", "S", "S", "S", "Zn", "Zn", "Zn", "Zn", "Zn", "S", "S", "S", "S", "Zn", "Zn", "Zn", "Zn", "Zn", "S", "Zn", "Zn", "S", "S", "S", "S", "S", "S", "S", "Zn", "Ni", "Hf", "Hf", "Hf", "Hf", "Hf", "Hf", "Si", "Si", "Si", "Si", "Si", "Si", "Ni", "Ni", "Ni", "Ni", "Ni", "Ni", "Ni", "Ni", "Ni", "Ni", "Ni", "Ni", "Si", "Si", "Si", "Si", "Si", "Si", "Hf", "Hf", "Hf", "Hf", "Hf", "Hf", "Si", "Si", "Si", "Si", "Si", "Si", "Ni", "Ni", "Ni", "Ni", "Ni", "Ni", "Ni", "Ni", "Ni", "Ni", "Ni", "Ni", "Si", "Si", "Si", "Si", "Si", "Si", "Hf", "Hf", "Hf", "Hf", "Hf", "Hf", "Si", "Si", "Si", "Si", "Si", "Si"], "cartesian_positions_angstrom": [[-1.105, 1.879, -15.811], [-6.202, 1.787, -15.735], [-1.105, 4.583, -15.768], [-8.72, 1.785, -15.737], [-3.675, 1.876, -15.757], [-13.773, 1.847, -15.738], [-13.751, 4.606, -15.734], [-11.253, 1.822, -15.702], [-8.721, 4.509, -15.668], [-3.702, 4.495, -15.672], [-6.19, 4.507, -15.656], [-11.248, 4.528, -15.604], [-2.388, 0.542, -14.604], [-15.069, 3.23, -14.585], [-9.989, 3.055, -14.315], [-7.434, 0.48, -14.271], [-4.944, 3.055, -14.301], [-12.544, 0.593, -14.263], [-7.477, 3.091, -13.597], [-15.098, 0.534, -13.648], [-2.349, 3.254, -13.519], [-12.588, 3.313, -13.476], [-10.01, 0.371, -13.488], [-4.824, 0.381, -13.467], [-2.108, 1.006, -12.432], [-14.993, 3.636, -12.332], [-9.648, 2.67, -11.594], [-11.24, 4.38, -11.548], [-5.543, 2.582, -11.507], [-3.889, 4.195, -11.499], [-7.598, 3.907, -11.299], [-13.366, 1.451, -9.682], [-9.555, 1.374, -9.606], [-5.654, 1.31, -9.554], [-1.886, 1.453, -9.472], [-7.62, 5.468, -9.486], [-11.546, 5.492, -9.478], [-3.653, 5.407, -9.463], [-15.223, 0.357, -9.055], [-13.306, 2.671, -7.713], [-5.713, 2.698, -7.655], [-9.525, 2.716, -7.672], [-1.93, 2.701, -7.571], [-11.429, 4.058, -7.654], [-7.618, 4.058, -7.635], [-3.82, 4.044, -7.596], [-15.223, 4.024, -7.576], [-13.323, 1.368, -5.74], [-9.528, 1.363, -5.749], [-5.725, 1.36, -5.73], [-1.899, 1.338, -5.679], [-11.434, -0.0, -5.724], [-7.627, 0.007, -5.712], [-3.817, 0.014, -5.704], [0.022, 0.01, -5.686], [-11.43, 4.041, -3.81], [-7.62, 4.041, -3.81], [-3.81, 4.041, -3.81], [0.0, 4.041, -3.81], [-9.525, 2.694, -3.81], [-5.715, 2.694, -3.81], [-1.905, 2.694, -3.81], [-13.335, 2.694, -3.81], [-9.525, 1.347, -1.905], [-5.715, 1.347, -1.905], [-1.905, 1.347, -1.905], [-13.335, 1.347, -1.905], [-7.62, 0.0, -1.905], [-3.81, 0.0, -1.905], [0.0, 0.0, -1.905], [-11.43, 0.0, -1.905], [-7.62, 4.041, 0.0], [-3.81, 4.041, 0.0], [0.0, 4.041, 0.0], [-11.43, 4.041, 0.0], [-5.715, 2.694, 0.0], [-1.905, 2.694, 0.0], [-13.335, 2.694, 0.0], [-9.525, 2.694, 0.0], [-5.715, 1.347, 1.905], [-1.905, 1.347, 1.905], [-13.335, 1.347, 1.905], [-9.525, 1.347, 1.905], [-3.81, 0.0, 1.905], [0.0, 0.0, 1.905], [-11.43, 0.0, 1.905], [-7.62, 0.0, 1.905], [-3.81, 4.041, 3.81], [0.0, 4.041, 3.81], [-11.43, 4.041, 3.81], [-7.62, 4.041, 3.81], [-1.905, 2.694, 3.81], [-13.335, 2.694, 3.81], [-9.525, 2.694, 3.81], [-5.715, 2.694, 3.81], [-1.912, 1.336, 5.7], [-13.327, 1.336, 5.699], [-9.518, 1.343, 5.713], [-5.721, 1.343, 5.713], [0.0, -0.0, 5.71], [-11.421, -0.012, 5.738], [-7.62, -0.018, 5.744], [-3.818, -0.012, 5.737], [0.001, 4.019, 7.595], [-3.823, 4.046, 7.664], [-11.416, 4.047, 7.666], [-7.62, 4.052, 7.686], [-1.928, 2.694, 7.587], [-13.31, 2.694, 7.587], [-5.717, 2.69, 7.61], [-9.522, 2.689, 7.611], [0.001, 5.409, 9.476], [-1.935, 1.303, 9.46], [-13.303, 1.304, 9.46], [-5.699, 1.352, 9.52], [-9.539, 1.352, 9.522], [-7.619, 5.442, 9.606], [-3.828, 5.328, 9.66], [-11.41, 5.328, 9.663], [-2.02, 2.743, 11.246], [-13.216, 2.744, 11.246], [-15.238, 3.934, 11.28], [-5.71, 2.854, 11.283], [-9.525, 2.855, 11.285], [-3.801, 4.101, 11.653], [-11.435, 4.1, 11.658], [-7.617, 4.144, 11.607], [-5.884, 1.353, 13.147], [-9.349, 1.351, 13.148], [-13.556, 1.395, 13.168], [-1.683, 1.398, 13.172], [-0.001, 5.13, 13.233], [-7.618, 2.82, 13.655], [-7.614, 5.424, 14.615], [-15.237, 2.615, 14.927], [-12.683, 5.333, 14.986], [-5.114, 2.806, 14.996], [-10.121, 2.805, 14.996], [-2.55, 5.33, 14.986], [-15.237, 5.262, 15.829], [-12.675, 2.771, 15.817], [-2.56, 2.772, 15.817], [-10.136, 5.356, 15.807], [-5.098, 5.353, 15.812], [-7.617, 2.827, 15.869], [-13.967, 1.354, 17.074], [-1.27, 1.354, 17.075], [-8.881, 1.372, 17.058], [-6.35, 1.374, 17.06], [-3.806, 1.349, 17.097], [-11.426, 1.348, 17.098], [-1.268, 4.031, 17.237], [-13.968, 4.031, 17.238], [-6.348, 4.068, 17.254], [-8.885, 4.072, 17.25], [-11.422, 4.062, 17.285], [-3.811, 4.061, 17.29], [-12.714, 5.44, 18.433], [-10.144, 2.658, 18.426], [-2.521, 5.439, 18.437], [-15.238, 2.641, 18.434], [-7.615, 5.471, 18.438], [-5.087, 2.656, 18.43], [-15.237, 5.395, 19.606], [-12.7, 2.692, 19.585], [-5.077, 5.414, 19.589], [-2.536, 2.693, 19.588], [-10.153, 5.416, 19.582], [-7.614, 2.708, 19.598], [-12.706, 5.399, 20.74], [-10.158, 2.701, 20.734], [-2.528, 5.396, 20.744], [-15.24, 2.687, 20.737], [-7.612, 5.422, 20.738], [-5.071, 2.696, 20.741], [-13.973, 4.04, 22.006], [-11.435, 1.361, 22.0], [-3.798, 4.044, 22.003], [-1.264, 1.345, 22.026], [-8.887, 4.063, 21.986], [-6.336, 1.358, 22.023], [-13.975, 1.345, 22.019], [-11.433, 4.047, 21.994], [-3.797, 1.354, 22.012], [-1.266, 4.036, 22.016], [-8.885, 1.369, 22.009], [-6.334, 4.069, 21.988], [-15.238, 5.381, 23.293], [-12.702, 2.697, 23.276], [-5.058, 5.396, 23.284], [-2.536, 2.694, 23.294], [-10.164, 5.405, 23.254], [-7.608, 2.728, 23.25], [-2.529, 5.39, 24.451], [-15.24, 2.695, 24.454], [-7.612, 5.418, 24.4], [-5.073, 2.704, 24.423], [-12.703, 5.391, 24.426], [-10.152, 2.711, 24.395], [-15.234, 5.376, 25.601], [-12.704, 2.666, 25.577], [-5.044, 5.413, 25.588], [-2.549, 2.653, 25.599], [-10.179, 5.434, 25.546], [-7.593, 2.731, 25.541]]}}], "notes_on_the_results": {"notes": ["in cells 1, 2 and 3 the two interfaces together are rich in the semiconductor's anions, as the search could choose among a face's endings and add atoms; a real contact with fewer to draw on could have another barrier", "the search could add or remove atoms at the chemical potentials given, as if from a reservoir, and the interface energy includes what that gained; had the two crystals been their only source, with pure elements left over, the same cells would give 2.81 J/m², or less if those elements reacted in turn", "the calculated gap is 0.2 to 0.4 eV narrower than the measured one"]}, "run_times": ["structure search with the learned potential PET-MAD, 8 runs (142 to 205 atoms): 561 to 970 s each on 16 vCPUs (AMD EPYC, Intel Xeon).", "r²SCAN relaxation in our DFT code, 3 runs (199 to 205 atoms): 245 to 630 s each on 16 vCPUs (AMD EPYC, Intel Xeon).", "r²SCAN single point in our DFT code (200 atoms): 1,293 s on 60 vCPUs (AMD EPYC).", "r²SCAN single point in our DFT code, 2 runs (199 to 205 atoms): 258 to 275 s each on 60 vCPUs (Intel Xeon)."]}